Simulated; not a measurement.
{"film": "amorphous Sn–Zn oxide (Sn:Zn = 2:1)", "defect": "an oxygen vacancy", "series": "Oxygen vacancies in amorphous Sn–Zn oxide (Sn:Zn = 2:1), from site to site", "method": "Plane-wave PAW DFT in our DFT code, at the one k-point (¼, ¼, ¼) and at the film's own fixed lattice. r²SCAN found the structures, with the middle of a smooth cutoff at 330 eV in the searches and then at 540 eV. HSE06, DD-PBE0 and HISS are single points at those structures, at 510 eV. DD-PBE0 has 1/ε∞ = 0.261 of exact exchange, by the film's calculated ε∞, and HISS is a double range-separated hybrid. An even number of electrons was relaxed without spin, and then tested for a lower magnetic state in r²SCAN, but in the hybrids only at saddles with a narrow gap. \"HSE06, relaxed\" is no single point, but has each structure converged again in HSE06. At each charge DFT relaxed starting structures about the site, and for a full shell that stayed there a learned potential proposed more. The lowest form at the site was taken, which needn't be the lowest in the cell. Where hops were searched, it then settled, step by step, into any lower minimum that it reaches with its electrons kept, either over less than 0.2 eV or, if that minimum is no hop away, by a way no higher than its lowest hop. Values are for the settled form unless they say otherwise. A vacancy lies at that O site of the perfect film which is left over when all O are matched to those by the least movement, so it can move while trapped electrons stay on some of the same metals. An ionised one often settles at another site, and its main level then includes that move. Annealing, which wasn't done, would let an ionised one find lower sites and the glass close up further about it, and so raise its levels. Where no other start held two electrons, some moved metals or an O by 1 to 3 Å to make room for them, and how fast such a form arises is unknown. A formation energy has the Fermi level at the conduction edge, counts O from ½O₂ and H from ½H₂ at rest, and has Kumagai and Oba's correction for a charge's images. A level (q/q′) is the Fermi level at which those charges tie. Levels are counted from the same method's conduction edge in the perfect cell, with its atoms at rest, so a negative one is in the gap and a positive one in the band. That edge is at Γ, from a 2×2×2 mesh. Electrons that spread over more than a quarter of the atoms are the band's, and give no value. Atoms' shares and charges, lengths and harmonic wavenumbers are r²SCAN's. A free energy adds the ideal gas and three modes for each atom that comes or goes, and no other change in the film's vibrations or edges. To see whether the glass itself had relaxed, each full shell's form was undone, with any missing O put back in the best of up to 25 holes. A form one hop away wasn't, and may include such a gain. It's the end of one of the lowest few hops, and others may end lower. A metal counts as bonded to O and to H within 2.6 and 2.35 Å for Sn and 2.5 and 2.25 Å for Zn. A bond to O is broken or made if it passes that by 0.15 Å on both sides. Coordinates are in Å from the O, the vacant site, the H or the middle of two H.", "film's_making": "The film is modelled by 6 cubic and periodic cells of 152 atoms, with no surface and no hydrogen of their own. They're fully oxidised (Sn at +4, Zn at +2), so no cation dopes them, and they have no carriers. A learned potential cooled each from a melt, at 30 K/ps from 1,900 to 700 K, at no pressure. Its cations began mixed at random, and cells so small can't show whether they would separate. r²SCAN relaxed the cells to zero pressure, though a cube keeps a shear stress, mostly of 1 to 2 GPa, and aged them: it put a vacancy (neutral, and +2) or a proton at each O, or a hydride beside each metal atom, relaxed, undid that and relaxed again, and kept forms that were over 0.04 eV lower with no O–O or metal–metal bond. A wider search can still find lower ones. A sputtered or ALD film isn't made so, and its structure may differ.", "known_errors": "A random sample of defects was repeated, across some tens of amorphous oxides of In or Sn with various other cations. At the same structures, 34 r²SCAN levels differed in VASP by 0.03 eV, and 70 formation energies by 0.05 (root mean squares; 2 and 4% of the gap). From each method's conduction edge, 136 levels lay on average 0.53 eV higher in r²SCAN than in the RPA with G₀W₀'s edge, and 0.38 higher in HSE06 (20 and 14% of G₀W₀'s gap). DD-PBE0's and HISS's differed from the RPA's by 2 and 4% of it (root mean squares), though their gaps are 19 and 23% wider. None of those was a one-electron level, or that of a hydroxyl's own search. The following tests are of the same methods in amorphous In–Ga–Zn oxides, and not in this film. At 34 sites r²SCAN's search was repeated with twice the effort and another seed. Of their 60 forms, 49 kept their energy within 0.05 eV. Seven came out lower, by up to 0.4 eV (about 30% of r²SCAN's gap), and four higher, by up to 0.75. Forms in five compositions were relaxed again in cells eight times as large, in r²SCAN at the lower cutoff and with no new search. Some bare vacancies then gave their electrons to the band, and fell by 0.4 to 1.5 eV (30% of r²SCAN's gap or more), so the small cell can hold forms that a film wouldn't. They were all three neutral ones whose filled level lay within 0.3 eV of the conduction edge, three of 13 from there to 0.7, and seven of nine at +1 within 0.6, but none of 13 deeper forms. With electrons kept at the defect, 39 levels moved by 0.05 eV (root mean square; 4% of that gap), and 81 formation energies by 0.06, but 20 others, in which more than five atoms move over 0.5 Å, by 0.18 (15%). Where the ionised vacancy barely stays at its site, how far it settles depends on the search. ", "lab_check": "Nothing that this method gives for defects in this film has been checked against measurements. Against six measured amorphous oxides with Sn or Mg, HSE06's gaps were on average 31% too narrow, and HISS's and DD-PBE0's 12 and 15% off (root mean squares). What follows is of the same method in oxides of In, Ga and Zn alone. We found no measured thermodynamic level or formation energy of this defect in an amorphous film, so those and their trends with composition are unchecked. In crystalline ZnO, each method makes the vacancy deep, with no stable +1 charge, as is observed. Its filled level's depth there was 32% (1.0 eV) less than its absorption peak's energy in HSE06, which misses our bar of 0.8 eV, and 9 to 11% less in DD-PBE0 and HISS. With no bar set, 53 neutral vacancies' filled levels in amorphous InGaZnO₄ were compared with the mean optical depths of states in two sorts of transistor, which were put down to vacancies only by comparison with DFT. On average HSE06's were 17 and 31% too shallow, DD-PBE0's 36 and 13% too deep, and HISS's within 15%. HSE06's gap of amorphous InGaZnO₄ is 21% under measured ones, and DD-PBE0's and HISS's are 8 to 9% over.", "cell": {"atoms": "Sn38 Zn19 O95", "side_Å": 12.38, "film's_density_g/cm³": 6.33}, "site": "cell 6, site 85 (Sn3Zn), an O that was chosen at random, apart from its cell's others", "that_O_in_the_perfect_film": {"its_metals_(and_how_many_O_each_has)": "Sn at 2.14 Å (6 O), Zn at 2.16 Å (4 O), Sn at 2.28 Å (6 O), Sn at 2.49 Å (6 O)", "Bader_charge_e": -1.36, "electron's_potential_energy_over_the_mean_at_O_eV": -0.15, "atoms_within_3.5_Å_xyz": "O 0.00 0.00 0.00; Sn -1.10 -1.40 1.20; Zn -0.91 1.96 0.05; Sn 1.13 0.92 -1.76; Sn 2.17 -0.31 1.20; O 0.70 -1.32 2.19; Zn 0.93 -2.26 -1.07; Sn -2.15 -0.40 -1.72; O -0.82 0.85 -2.54; O 0.72 2.61 -0.74; O 1.54 -0.90 -2.34; O 2.83 0.93 -0.38; O -2.74 -1.24 0.01; O -0.36 -3.04 0.20; O -2.72 1.34 -0.52; O -1.02 -1.90 -2.27; O 1.76 1.46 2.15; O 2.59 -1.90 0.05; O -2.31 0.03 2.23"}, "cell's_gap_eV": {"r²SCAN": 1.19, "DD-PBE0": 3.09, "HISS": 3.2}, "calculated_static_permittivity_in_the_correction": 14.4, "charges": [{"charge": "+2", "starting_structures": "27, of which 11 went to another place or bonding", "has_settled_at_another_O_site": {"its_metals_(and_how_many_O_each_has)": "Zn at 1.98 Å (4 O), Sn at 2.10 Å (6 O), Sn at 2.18 Å (6 O), Sn at 2.49 Å (7 O)", "Bader_charge_e": -1.3, "electron's_potential_energy_over_the_mean_at_O_eV": 0.18}, "from_the_chosen_site_Å": 4.79, "film's_change": {"furthest_move": "O by 2.62 Å", "move_over_0.5_Å": "8 O, 3 Zn and 1 Sn", "bonds_broken": "6 Sn–O and 3 Zn–O", "bonds_made": "9 Sn–O and 4 Zn–O"}, "atoms_within_3.5_Å_xyz": "O -0.15 0.64 1.73; O 0.27 1.52 -1.32; Sn 0.67 2.17 0.55; O -2.34 -0.11 -0.31; Sn -1.82 -0.56 1.67; O 1.48 -2.11 0.12; Zn 1.00 -1.78 -1.67; Sn -1.51 0.89 -1.99; Zn 1.25 -0.77 2.33; O -0.36 -1.97 2.09; O -0.86 -1.59 -2.27; O 2.60 1.70 -0.30; O -1.27 2.94 0.72; O 1.82 -0.47 -2.83", "formation_energy_eV": {"r²SCAN": 1.59, "DD-PBE0": 2.33}, "of_which_the_images'_correction_in_r²SCAN_eV": 0.25, "formation_energy_at_the_chosen_site,_before_it_settles_eV": {"r²SCAN": 3.7, "DD-PBE0": 4.49}}, {"charge": "+1", "starting_structures": "3", "trapped_electrons": {"of_the_highest_filled_level": "Sn with 5 O has 14% (and gains 0.33 e)"}, "film's_change": {"furthest_move": "Zn by 0.69 Å", "move_over_0.5_Å": "1 Zn and 1 O", "bonds_broken": "1 Zn–O", "bonds_made": "1 Zn–O"}, "trapped_electrons'_Kohn–Sham_level_eV": {"r²SCAN": -0.05, "DD-PBE0": -1.0, "HISS": -0.64}, "formation_energy_eV": {"r²SCAN": 3.88, "DD-PBE0": 4.26, "HISS": 4.7}, "of_which_the_images'_correction_in_r²SCAN_eV": 0.09}, {"charge": "0", "starting_structures": "40", "trapped_electrons": {"of_the_highest_filled_level": "Sn with 5 O has 20% (and gains 0.75 e)"}, "film's_change": {"furthest_move": "Zn by 0.69 Å", "move_over_0.5_Å": "1 Zn and 1 O", "bonds_made": "1 Zn–O"}, "atoms_within_3.5_Å_xyz": "Sn -1.10 -1.34 1.13; Sn 1.24 0.97 -1.84; O 0.77 -1.30 2.14; Sn 2.32 -0.35 1.23; O -0.78 0.82 -2.40; Zn -1.12 2.40 -0.46; Zn 0.94 -2.30 -1.04; O 0.76 2.54 -0.70; Sn -2.17 -0.46 -1.63; O 1.53 -0.91 -2.30; O 2.85 0.88 -0.41; O -2.79 1.26 -0.47; O -0.35 -3.08 0.20; O 1.80 1.44 2.11; O -1.02 -1.92 -2.26; O -2.91 -1.35 0.03; O 2.62 -1.94 0.05; O -2.42 0.04 2.26", "trapped_electrons'_Kohn–Sham_level_eV": {"r²SCAN": -0.04, "DD-PBE0": -1.05, "HISS": -0.67}, "formation_energy_eV": {"r²SCAN": 4.08, "DD-PBE0": 3.95, "HISS": 4.46}}], "level_(+2/0)_from_the_conduction_edge_eV": {"r²SCAN": 1.24, "DD-PBE0": 0.81, "HISS": 0.96}, "stable_charge_at_the_conduction_edge,_before_any_hop": {"r²SCAN": "+2", "DD-PBE0": "+2", "HISS": "+2"}, "those_methods_agree_on_it": true, "levels_with_every_charge_at_the_chosen_site_eV": {"(+2/0)": {"r²SCAN": 0.19, "DD-PBE0": -0.27, "HISS": -0.18}, "(+2/+1)": {"r²SCAN": 0.18, "DD-PBE0": -0.23, "HISS": -0.12}, "(+1/0)": {"r²SCAN": 0.2, "DD-PBE0": -0.31, "HISS": -0.24}}, "correlation_energy_U_there,_the_second_electron's_level_less_the_first's_eV": {"r²SCAN": 0.02, "DD-PBE0": -0.07, "HISS": -0.13}, "notes": ["At charge +2, the film doesn't go back once the defect is undone, but in r²SCAN stays 0.16 eV over where it began.", "At charge +1, in r²SCAN and HSE06, the highest filled level lies over the conduction edge or within 0.6 eV of it, so in a larger cell the band may take its electrons.", "At charge 0, in r²SCAN, the highest filled level lies over the conduction edge or within 0.3 eV of it, so in a larger cell the band may take its electrons.", "HSE06's relaxation of the perfect film moved an atom by 0.7 Å, so its formation energies may include a change of the film's own."], "note_on_the_runs": "A run of rough relaxations has up to four, with the time of all and the steps of the longest.", "run_times": ["rough r²SCAN relaxations of a search, in our DFT code, 45 runs (151 to 152 atoms): 52 to 2,402 s each on 4 vCPUs (AMD EPYC, AMD EPYC 9755, Intel Xeon).", "relaxations with a learned potential, and not DFT, 2 runs (151 atoms): 6 to 9 s each on one shared H100.", "r²SCAN relaxation and single point, in our DFT code, 7 runs (151 to 152 atoms): 131 to 219 s each on 8 vCPUs (AMD EPYC, Intel Xeon).", "single points in HSE06, DD-PBE0, HISS, with the search for lower states, in our DFT code, 4 runs (151 to 152 atoms): 38 to 70 s each on one H100.", "HSE06 relaxation and single point, in our DFT code, 5 runs (151 to 152 atoms): 22 to 76 s each on one H100.", "single points in HSE06, DD-PBE0, HISS, with the search for lower states, in our DFT code (151 atoms): 2,754 s on 16 vCPUs (AMD EPYC).", "the molecule O₂ in each method, in our DFT code (2 atoms): 289 s on 8 vCPUs (AMD EPYC 9755).", "r²SCAN force constants by finite differences, in our DFT code (152 atoms): 160 s on 8 vCPUs (AMD EPYC).", "single points in r²SCAN, HSE06, DD-PBE0, HISS, with the search for lower states, in our DFT code (152 atoms): 123 s on one H100.", "single points in HSE06, with the search for lower states, in our DFT code (152 atoms): 34 s on one H100."]}